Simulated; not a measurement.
{"formula": "V3Mo3Fe", "space_group": "P2_1/m", "property": "altermagnetism and spin splitting", "method": {"name": "r²SCAN", "program": "dft", "known_error": "Its classing of a given order agreed with a second analysis for all 137 antiferromagnets in our tests, so it is as sure as the calculated order and structure."}, "notes": ["In the calculated order, spins are opposed in all of the Fe–V1 pairs at 2.58 Å and in all of the Fe–V2 pairs at 2.62 Å. An element's sites are numbered as they come in the structure. The real crystal's pattern can be another.", "The remaining notes are on the crystal's structure and ground state.", "r²SCAN puts the magnetic metals Cr, Fe and Co too low in energy beside many of their compounds, so one that has been made can seem unstable, most of all where that element is among its competing phases.", "r²SCAN can give a metal moments that are too large, or that the real one lacks, and can choose the wrong order."], "values": {"is_altermagnet": false, "largest_spin_moment_within_a_sphere_μB": 2.32}, "structure": {"cell": {"a": 6.632, "b": 4.296, "c": 7.454, "beta": 112.02}, "sites": [["V", "2e", 0.0726, 0.25, 0.105], ["V", "2e", 0.6438, 0.25, 0.9668], ["V", "2e", 0.9275, 0.25, 0.3888], ["Mo", "2e", 0.3505, 0.25, 0.5356], ["Mo", "2e", 0.502, 0.25, 0.2412], ["Mo", "2e", 0.7937, 0.25, 0.6836], ["Fe", "2e", 0.2111, 0.25, 0.8244]], "relaxed_in": "r²SCAN", "starting_structure": "a calculated one from the Alexandria database"}, "ground_state": {"method": "r²SCAN", "program": "dft", "energy_above_hull_meV_per_atom": 102, "magnetic_order": "antiferromagnetic"}, "notes_on_the_results": {"notes": ["It isn't an altermagnet, since a translation takes one spin's atoms to the other's, which makes the two spins' bands the same at every k-point. None of the orders that were searched is one."]}}